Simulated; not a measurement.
{"material": "Cu₃Au(111) on Si₂N₂O(110) (sinoite structure)", "family": "metal films on covalent crystals", "design": {"metal": "Cu3Au(111)", "substrate": "Si2N2O(110)"}, "interface": "Cu₃Au(111) on Si₂N₂O(110) (sinoite structure)", "metal_structure": "L1₂", "model": "A clean film on a clean face, at 0 K. It is strained to a common cell with at least six of its atoms to a layer, and never to a smaller one or a multiple of that, even where the two lattices match, so it usually meets the face at many different sites. The work of adhesion is the work to part them, or twice the metal's surface energy if that is less. The contact angle follows from it by the Young–Dupré equation.", "method": "r²SCAN+rVV10 with PAW at 450 eV, in the DFT code. The learned potential PET-MAD searched for the face's reconstruction and the film's placing, and DFT relaxed the lowest that it found, with the ceramic's lower half held and the film's outer layers rigid. There is no dipole correction. Each material's crystal and surface energy, and an insulator's band edges, were calculated once beforehand, and aren't among this design's timed runs.", "check_against_measurements": {"summary": "This method failed its check. The work of adhesion was compared with published wetting, mostly read at second hand. Nearly all is of liquid drops, whose works were divided by 0.78, the median ratio of the liquids' measured tensions to the calculated surface energies. On 27 pairs, changes were 0.65 J/m² off, where 0.45 was allowed and predicting none gives 0.61, and the values were 0.7 J/m² too high on average, perhaps because the measured faces were oxidised. Changes of metal on one crystal were 0.44 off, against 0.70, and changes of crystal 0.92, against 0.36. The angle was not scored, and the height and the barrier are unchecked. Only six of the listed crystals were compared, and no film of Sb, Bi or a compound.", "properties": {}}, "known_limit": "The work to part is the strained film's, while the metal's surface energy is the unstrained one. The contact angle, the cap on the work of adhesion and any interface energy therefore mix the two, and may be biased where the strain changes the film's area by over 5%, as it does in this cell. The size of that bias wasn't calculated.", "warnings": ["The film is perfectly ordered, and none of its elements is let gather at a face. Its contact angle is only formal."], "work_of_adhesion_J_per_m2": 1.71, "work_to_part_J_per_m2": 1.71, "work_to_part_before_sides_relax_J_per_m2": 2.61, "work_to_part_by_PET_MAD_J_per_m2": 1.35, "given_back_as_sides_relax_J_per_m2": {"film": 0.19, "ceramic": 0.71}, "contact_angle_degrees": 87, "metal_surface_energy_J_per_m2": 1.63, "ceramic_surface_energy_mean_of_both_faces_J_per_m2": 2.17, "first_layer_above_highest_ceramic_atom_angstrom": 1.77, "first_layer_to_nearest_ceramic_atom": {"Au–N": {"least_angstrom": 3.08, "mean_angstrom": 3.36, "film_atoms": 2, "film_atoms_near_the_least": 1, "near_means_within_angstrom": 0.35}, "Au–Si": {"least_angstrom": 2.32, "mean_angstrom": 2.65, "film_atoms": 2, "film_atoms_near_the_least": 1, "near_means_within_angstrom": 0.35}, "Au–O": {"least_angstrom": 2.67, "mean_angstrom": 3.0, "film_atoms": 2, "film_atoms_near_the_least": 1, "near_means_within_angstrom": 0.35}, "Cu–N": {"least_angstrom": 2.09, "mean_angstrom": 2.54, "film_atoms": 6, "film_atoms_near_the_least": 4, "near_means_within_angstrom": 0.35}, "Cu–Si": {"least_angstrom": 2.27, "mean_angstrom": 2.83, "film_atoms": 6, "film_atoms_near_the_least": 1, "near_means_within_angstrom": 0.35}, "Cu–O": {"least_angstrom": 2.63, "mean_angstrom": 3.33, "film_atoms": 6, "film_atoms_near_the_least": 1, "near_means_within_angstrom": 0.35}}, "in_the_top_angstrom_of_a_cell_of_the_bare_face": "1 N, 1 Si and 1 O", "area_angstrom2": 50.5, "film_principal_strains": [0.0646, -0.0082], "angle_as_laid_between_film_shortest_in_plane_bond_and_face_shortest_repeat_degrees": 28.3, "k_mesh": [5, 3, 1], "electron_barrier_with_HSE06_edges_eV": 4.11, "ceramic_HSE06_gap_on_its_mesh_eV": 6.68, "barrier_range_over_the_middle_atoms_eV": 0.35, "barrier_definition": "The bulk's HSE06 conduction edge, lined up on the electrostatic potential at the slab's middle atoms, less the slab's r²SCAN+rVV10 Fermi level. The range is the span of those atoms' line-ups. That span is between single sites of a thin, relaxed slab, and isn't the mean's error. In 173 test designs the innermost atoms alone moved the mean by at most about 0.25 eV.", "bulk_HSE06_and_r2SCAN_edges_seconds_on_16_CPUs": 11, "crystals": ["Si₂N₂O is indexed in Cmc21, with a = 8.867 Å, b = 5.481 Å, c = 4.845 Å, as DFT relaxed it. It started from the Crystallography Open Database's entry 2000185, which PET-MAD relaxed first.", "Cu₃Au is indexed in Pm-3m, with a = 3.716 Å, as DFT relaxed it. It started from the Crystallography Open Database's entry 9013496, which PET-MAD relaxed first."], "structure_relaxed_by_PET_MAD": {"cell_angstrom": [[0.0, 5.212, 0.0], [-9.69, 0.0, 0.0], [0.0, 0.0, 27.087]], "elements": ["N", "N", "Si", "Si", "O", "O", "N", "N", "Si", "Si", "Si", "Si", "N", "N", "O", "O", "Si", "Si", "N", "N", "N", "N", "Si", "Si", "O", "O", "N", "N", "Si", "Si", "Si", "Si", "N", "N", "O", "O", "Si", "Si", "N", "N", "Cu", "Cu", "Cu", "Cu", "Cu", "Cu", "Au", "Au", "Cu", "Cu", "Cu", "Cu", "Cu", "Cu", "Au", "Au", "Cu", "Cu", "Cu", "Cu", "Cu", "Cu", "Au", "Au", "Cu", "Cu", "Cu", "Cu", "Cu", "Cu", "Au", "Au"], "positions_angstrom": [[-4.111, 3.495, 5.5], [-8.956, 3.495, 5.5], [-2.609, 3.856, 5.913], [-7.454, 3.856, 5.913], [-2.027, 0.126, 6.029], [-6.872, 0.126, 6.029], [-1.66, 2.692, 6.653], [-6.505, 2.692, 6.653], [-9.655, 2.925, 6.9], [-4.81, 2.925, 6.9], [-2.415, 1.242, 7.186], [-7.26, 1.242, 7.186], [-4.095, 1.427, 7.472], [-8.94, 1.427, 7.472], [-4.623, 4.005, 8.137], [-9.468, 4.005, 8.137], [-0.002, 0.339, 8.589], [-4.847, 0.339, 8.589], [-1.678, 0.718, 8.65], [-6.523, 0.718, 8.65], [-4.092, 0.512, 10.122], [-8.941, 0.53, 10.13], [-2.42, 0.884, 10.209], [-7.26, 0.881, 10.211], [-2.174, 2.391, 10.763], [-6.984, 2.379, 10.769], [-1.667, 4.989, 11.306], [-6.515, 4.985, 11.306], [-9.682, 5.208, 11.586], [-4.843, 5.236, 11.59], [-2.416, 3.54, 11.902], [-7.231, 3.524, 11.907], [-4.087, 3.814, 12.181], [-8.93, 3.758, 12.118], [-4.555, 1.224, 12.658], [-9.396, 1.135, 12.743], [-0.034, 2.678, 13.185], [-4.856, 2.714, 13.272], [-1.672, 3.077, 13.38], [-6.507, 3.098, 13.405], [-6.712, 7.016, 15.098], [-11.492, 4.378, 15.068], [-8.914, 5.752, 15.265], [-13.802, 3.139, 15.395], [-6.63, 4.425, 15.054], [-11.611, 7.083, 15.1], [-9.025, 3.153, 15.372], [-13.902, 5.735, 15.251], [-8.226, 4.478, 17.379], [-13.075, 7.021, 17.38], [-10.676, 3.141, 17.368], [-5.933, 5.745, 17.203], [-8.227, 7.048, 17.398], [-13.074, 4.461, 17.357], [-10.693, 5.746, 17.208], [-5.831, 3.142, 17.337], [-9.793, 7.058, 19.442], [-14.638, 4.451, 19.442], [-7.37, 3.148, 19.442], [-12.215, 5.754, 19.442], [-9.793, 4.452, 19.442], [-14.638, 7.058, 19.442], [-7.37, 5.754, 19.442], [-12.215, 3.148, 19.442], [-6.563, 7.058, 21.587], [-11.408, 4.451, 21.587], [-8.985, 5.754, 21.587], [-13.83, 3.148, 21.587], [-6.563, 4.451, 21.587], [-11.408, 7.058, 21.587], [-8.985, 3.148, 21.587], [-13.83, 5.754, 21.587]]}, "structure_relaxed_by_DFT": {"cell_angstrom": [[0.0, 5.212, 0.0], [-9.69, 0.0, 0.0], [0.0, 0.0, 27.087]], "elements": ["N", "N", "Si", "Si", "O", "O", "N", "N", "Si", "Si", "Si", "Si", "N", "N", "O", "O", "Si", "Si", "N", "N", "N", "N", "Si", "Si", "O", "O", "N", "N", "Si", "Si", "Si", "Si", "N", "N", "O", "O", "Si", "Si", "N", "N", "Cu", "Cu", "Cu", "Cu", "Cu", "Cu", "Au", "Au", "Cu", "Cu", "Cu", "Cu", "Cu", "Cu", "Au", "Au", "Cu", "Cu", "Cu", "Cu", "Cu", "Cu", "Au", "Au", "Cu", "Cu", "Cu", "Cu", "Cu", "Cu", "Au", "Au"], "positions_angstrom": [[-4.111, 3.495, 5.5], [-8.956, 3.495, 5.5], [-2.609, 3.856, 5.913], [-7.454, 3.856, 5.913], [-2.027, 0.126, 6.029], [-6.872, 0.126, 6.029], [-1.66, 2.692, 6.653], [-6.505, 2.692, 6.653], [-9.655, 2.925, 6.9], [-4.81, 2.925, 6.9], [-2.415, 1.242, 7.186], [-7.26, 1.242, 7.186], [-4.095, 1.427, 7.472], [-8.94, 1.427, 7.472], [-4.623, 4.005, 8.137], [-9.468, 4.005, 8.137], [-0.002, 0.339, 8.589], [-4.847, 0.339, 8.589], [-1.678, 0.718, 8.65], [-6.523, 0.718, 8.65], [-4.093, 0.516, 10.12], [-8.942, 0.534, 10.13], [-2.421, 0.892, 10.205], [-7.262, 0.888, 10.209], [-2.159, 2.401, 10.743], [-6.975, 2.385, 10.762], [-1.669, 4.997, 11.302], [-6.518, 4.991, 11.306], [-9.682, 5.21, 11.587], [-4.842, 5.23, 11.585], [-2.42, 3.544, 11.882], [-7.238, 3.529, 11.898], [-4.092, 3.797, 12.153], [-8.935, 3.753, 12.107], [-4.548, 1.207, 12.658], [-9.398, 1.134, 12.742], [-0.033, 2.679, 13.202], [-4.841, 2.704, 13.274], [-1.68, 3.082, 13.362], [-6.499, 3.102, 13.392], [-6.74, 7.026, 15.045], [-11.504, 4.394, 15.009], [-8.897, 5.748, 15.251], [-13.792, 3.161, 15.375], [-6.635, 4.429, 14.997], [-11.622, 7.087, 15.056], [-9.027, 3.152, 15.367], [-13.911, 5.757, 15.223], [-8.234, 4.471, 17.343], [-13.064, 7.034, 17.327], [-10.693, 3.141, 17.31], [-5.975, 5.748, 17.139], [-8.226, 7.054, 17.358], [-13.073, 4.469, 17.308], [-10.699, 5.744, 17.156], [-5.837, 3.146, 17.276], [-9.793, 7.054, 19.37], [-14.638, 4.448, 19.37], [-7.371, 3.145, 19.37], [-12.216, 5.751, 19.37], [-9.793, 4.448, 19.37], [-14.638, 7.054, 19.37], [-7.371, 5.751, 19.37], [-12.216, 3.145, 19.37], [-6.563, 7.054, 21.515], [-11.408, 4.448, 21.515], [-8.986, 5.751, 21.515], [-13.831, 3.145, 21.515], [-6.563, 4.448, 21.515], [-11.408, 7.054, 21.515], [-8.986, 3.145, 21.515], [-13.831, 5.751, 21.515]]}, "run_times": ["search of a film's placings with PET-MAD (72 atoms): 40 s on 16 vCPUs (Intel Xeon).", "r²SCAN+rVV10 relaxation of a slab, 5 runs (32 to 72 atoms): 69 to 290 s each on 16 vCPUs (AMD EPYC, Intel Xeon).", "r²SCAN+rVV10 levels of a slab (72 atoms): 48 s on 16 vCPUs (AMD EPYC)."]}